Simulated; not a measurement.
{"formula": "CsMnRhCl6", "space_group": "P312", "property": "band gap", "method": {"name": "HSE06, without phonons or spin–orbit coupling", "program": "dft", "known_error": "In our tests on 44 magnetic insulators of 3d metals, HSE06 missed the measured gap, mostly an edge of absorption, by 0.7 eV on average, and was usually too wide."}, "notes": ["The least direct gap is taken within one spin.", "HSE06's band edges were sought on its k-mesh, at points where the ground state's bands lie at or near their edges, and where its own levels pointed to a narrower gap. So a place that symmetry doesn't fix is usually taken from those bands, and is only rough.", "Excitations within a partly filled d shell can absorb light far below this gap.", "Coordinates of k are in the reciprocal axes of the conventional cell.", "The remaining notes are on the crystal's structure and ground state.", "r²SCAN+U+rVV10 can choose the wrong magnetic order, or give one to a crystal that really has none."], "caution": "The crystal's structure or ground state is in some doubt; see the notes after the results.", "structure": {"cell": {"a": 6.302, "c": 7.81}, "sites": [["Cs", "1a", 0, 0, 0], ["Mn", "1d", "1/3", "2/3", 0.5], ["Rh", "1f", "2/3", "1/3", 0.5], ["Cl", "6l", 0.3716, 0.0219, 0.6749]], "relaxed_in": "r²SCAN+U+rVV10 (U = 1.7 eV on Mn)", "starting_structure": "a calculated one from the Alexandria database"}, "values": {"band_gap_eV": 3.25, "gap_type": "between opposite spins", "valence_top_at": "near k = (0.33, 0.33, 0.02)", "conduction_bottom_at": "near k = (0.67, −0.33, 0.1)", "least_direct_gap_eV": 3.26, "least_direct_gap_at": "near k = (0.33, 0.33, 0.02)", "sizes_of_the_largest_moments_within_atomic_spheres_μB": {"Mn": 4.49}}, "ground_state": {"method": "r²SCAN+U+rVV10", "program": "dft", "energy_above_hull_meV_per_atom": 50, "band_gap_eV": 2.12, "magnetic_order": "ferromagnetic", "kind_of_order_is_decided_in_this_method": false}, "notes_on_the_results": {"notes": ["The valence top is in the majority spin, and the conduction bottom in the other.", "At their nearest, the two edges' k-points lie 0.10 Å⁻¹ apart.", "The remaining notes are on the crystal's structure and ground state.", "The magnetic order is undecided, since the lowest states are too close to rank with confidence."]}, "run_times": {"this_property": ["HSE06 single point with band energies (9 atoms, 24 k-points, bands at 4 k-points, spin-polarised): 58 s on 16 vCPUs (Intel Xeon)."]}}